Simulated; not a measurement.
{"title": "The residual resistivity of NiSi (MnP type) with vacancies on sites of Ni, 6.2 for each 100 of all its sites, which is 12% of its Ni sites", "composition, at.%": {"Ni": 46.7, "Si": 53.3}, "the perfect crystal": "NiSi (MnP type), Pnma (62)", "series": ["The residual resistivity of NiSi (MnP type) with vacancies on sites of Ni", "The residual resistivity of NiSi (MnP type) with defects, about 6 for each 100 of all the crystal's sites", "The residual resistivity of silicides with vacancies on sites of the other element, about 6 for each 100 of all the crystal's sites"], "method": "The Kubo–Greenwood formula, summed by our own script on the levels and velocities of plane-wave PAW DFT in VASP 6.6.1, in r²SCAN, PBEsol and LDA, all on structures that PBEsol relaxed at 400 eV on 2×2×2 k-points. Each method has one self-consistent run on each cell, on 8 other inequivalent k-points, at 400 eV, with a Gaussian smearing of 0.1 eV and the PBE PAW datasets Si and Ni. These cells have no spin, since PBEsol, begun with parallel moments, had kept none over 0.15 μB by the end of its relaxation, though its iterations can lose weak ones. A periodic cell conducts perfectly by itself, so each one's conductivity, as a mean over directions, was summed with an added scattering rate η of 0.1 to 0.5 eV (a Lorentzian's half width), and fitted to 1/(ρ + aη) + cη. The result is the cells' mean ρ, and the extrapolation is our own. The atoms are at rest, so it leaves out phonons, as well as grain boundaries, surfaces, spin–orbit coupling and localisation beyond the cell.", "structures found by": "Three supercells of different shapes each had 96 Ni and 96 Si sites. In each, 12 random Ni atoms were taken out. Each cell was shaken and relaxed on the learned potential PET-MAD, and PBEsol then relaxed its atoms and its cell. The disorder is frozen in, and wasn't annealed. We didn't calculate whether the crystal would hold so much, or would hold it in this form, so a real film may instead have other defects, clusters or a second phase.", "our tests": "We compared about 680 of our results with about 3 defects for each 100 sites, in PBEsol, with the dilute limit by another method and program, which they needn't match exactly. In hosts with ample carriers, about 530 defects with no spin gave a median of 0.99 times that limit, with four fifths between 0.78 and 1.22 times, and all between 0.3 and 2.5. Another 70 weak scatterers, whose limit is under 5 µΩ·cm, gave 0.8 to 2.3 times, and 34 that were run with spin 0.2 to 1.9. In semimetals and other hosts with few carriers, 46 gave 0.1 to 3.3 times. That leaves out the cases that we call unresolved and ten whose guests lay in another place, and no larger amount was compared. The functionals share these errors, so their spread is no bound on them.", "lab check": "This method narrowly passed its lab check on crystals. r²SCAN (or PBEsol, for three with moments) was off by a factor of 1.32 on average, where our limit for passing is 1.35, against the measured residual resistivities of 21 crystals with 2 to 26% of vacancies or solutes. It gave 0.6 to 1.3 times the measured value, but 3.5 times for one nitride whose perfect crystal is unstable. It put in the right order all ten pairs that differ only in amount, and whose measured values differ by over 20%. None had interstitials or exchanged atoms, and none was of NiAl, TiN, Ru, Mo, Rh or Ir.", "doubts": ["Some of these results are doubtful; see the notes after them."], "results": {"r²SCAN": {"the residual resistivity, in µΩ·cm": 59.7, "the same from each cell alone, µΩ·cm": [68.8, 53.9, 56.3], "the same from η of 0.2 to 0.6 eV, µΩ·cm": 64.9, "the same for the perfect crystal, which should give zero, µΩ·cm": 0.9, "states at the Fermi level, per eV and atom": 0.27, "the perfect crystal's states there": 0.26}, "PBEsol": {"the residual resistivity, in µΩ·cm": 57.1, "the same from each cell alone, µΩ·cm": [64.7, 51.6, 54.8], "the same from η of 0.2 to 0.6 eV, µΩ·cm": 62.0, "the same for the perfect crystal, which should give zero, µΩ·cm": 1.0, "states at the Fermi level, per eV and atom": 0.28, "the perfect crystal's states there": 0.27}, "LDA": {"the residual resistivity, in µΩ·cm": 56.5, "the same from each cell alone, µΩ·cm": [64.2, 51.2, 54.0], "the same from η of 0.2 to 0.6 eV, µΩ·cm": 61.3, "the same for the perfect crystal, which should give zero, µΩ·cm": 0.9, "states at the Fermi level, per eV and atom": 0.28, "the perfect crystal's states there": 0.27}}, "the methods' range, as % of their mean": 6, "the resistivity over the number of defects for each 100 of all the sites, µΩ·cm": {"r²SCAN": 9.6, "PBEsol": 9.1, "LDA": 9.0}, "each element's rough share of the states at the Fermi level within the atoms' spheres, in r²SCAN, %": {"Ni": 77, "Si": 23}, "the relaxed cells, in PBEsol": {"density, g/cm³": 5.75, "the perfect crystal's density, g/cm³": 6.09, "swelling over the perfect crystal with as many sites, % by volume (unsure by 0.5 points or more)": -3.0, "the largest principal strain of any cell against the perfect crystal, at equal volumes, % (unsure by up to 2 points)": 5.1, "rms move of the atoms from their sites, Å": 0.14, "shortest and typical distance from an atom of the first element to the nearest of the second, Å": {"Ni–Ni": [2.52, 2.62], "Ni–Si": [2.21, 2.26], "Si–Si": [2.41, 2.6]}}, "the first cell": {"vectors, Å": [[0.021, 6.274, -11.247], [-10.4, -6.269, -5.602], [-10.407, 6.256, 5.631]], "atoms, Å": [["Si", -14.65, 0.78, -5.22], ["Si", -13.86, 2.44, -2.41], ["Si", -11.51, 2.48, -0.28], ["Si", -12.02, 0.81, -3.3], ["Si", -14.53, 0.93, 0.47], ["Si", -13.89, 8.7, -8.04], ["Si", -11.31, 8.72, -6.06], ["Si", -12.03, 7.26, -8.91], ["Si", -14.64, 4.02, -10.76], ["Si", -13.96, 5.53, -8.0], ["Si", -11.29, 5.59, -5.96], ["Si", -12.05, 3.98, -8.87], ["Si", -14.68, 3.98, -5.32], ["Si", -13.95, 5.68, -2.35], ["Si", -11.42, 5.65, -0.42], ["Si", -12.02, 4.05, -3.32], ["Si", -14.58, 3.92, 0.49], ["Si", -3.53, -0.56, -2.3], ["Si", -1.02, 5.61, -11.64], ["Si", -12.07, 3.97, 2.37], ["Si", -14.72, 7.03, -5.29], ["Si", -3.51, 2.1, -7.98], ["Si", -11.39, 8.46, -0.41], ["Si", -11.94, 7.0, -3.24], ["Si", -9.44, -2.56, -5.12], ["Si", -8.81, -0.75, -2.33], ["Si", -6.18, 5.51, -11.67], ["Si", -6.94, -2.49, -3.23], ["Si", -9.46, 0.67, -10.74], ["Si", -8.77, 2.36, -7.97], ["Si", -6.23, 2.33, -6.01], ["Si", -6.97, 0.67, -8.92], ["Si", -9.47, 0.78, -5.13], ["Si", -8.76, 2.6, -2.25], ["Si", -6.25, 2.45, -0.37], ["Si", -6.97, 0.77, -3.27], ["Si", -9.51, 0.9, 0.46], ["Si", -8.72, 8.71, -7.92], ["Si", -6.11, 8.68, -6.03], ["Si", -6.79, 7.18, -8.91], ["Si", -9.49, 3.94, -10.77], ["Si", -8.72, 5.55, -8.03], ["Si", -6.07, 5.41, -6.05], ["Si", -6.85, 3.91, -8.86], ["Si", -9.51, 4.11, -5.13], ["Si", -8.74, 5.4, -2.43], ["Si", -6.11, 5.42, -0.57], ["Si", -6.82, 3.85, -3.07], ["Si", -9.47, 4.13, 0.4], ["Si", -8.65, 5.63, 3.16], ["Si", -16.58, 5.68, -11.67], ["Si", -6.76, 3.9, 2.39], ["Si", -9.37, 6.94, -5.06], ["Si", -8.65, 8.73, -2.33], ["Si", -16.56, 2.51, -6.2], ["Si", -6.8, 7.06, -3.28], ["Si", -9.38, 7.04, 0.55], ["Si", -19.07, 2.11, -2.39], ["Si", -16.67, 2.28, -0.33], ["Si", -17.13, 0.78, -3.24], ["Si", -9.44, 10.26, -5.19], ["Si", -19.1, 5.27, -7.87], ["Si", -16.67, 5.22, -6.3], ["Si", -17.08, 3.96, -8.6], ["Si", -4.31, 0.7, -5.32], ["Si", -3.44, 2.04, -2.35], ["Si", -11.44, -4.15, -6.05], ["Si", -11.43, 6.96, 1.97], ["Si", -4.33, 0.9, 0.43], ["Si", -14.05, 2.37, -13.64], ["Si", -11.33, 2.32, -11.64], ["Si", -12.08, 0.71, -14.34], ["Si", -4.28, 3.9, -10.77], ["Si", -3.58, 5.43, -7.93], ["Si", -11.39, -0.88, -11.64], ["Si", -1.67, 3.91, -8.9], ["Si", -4.22, 3.77, -5.17], ["Si", -13.89, -0.88, -7.94], ["Si", -11.31, -0.93, -6.06], ["Si", -12.02, -2.59, -8.9], ["Si", -14.65, -2.57, -5.1], ["Si", -13.9, -0.77, -2.41], ["Si", -11.31, 5.55, -11.69], ["Si", -12.07, -2.41, -3.22], ["Si", -14.66, 0.77, -10.74], ["Si", -13.91, 2.4, -7.93], ["Si", -11.31, 2.37, -6.08], ["Si", -12.06, 0.72, -8.85], ["Si", -19.64, 0.79, 0.43], ["Si", -8.77, 2.3, -13.6], ["Si", -6.19, 2.33, -11.67], ["Si", -17.33, 7.24, -8.93], ["Si", -19.91, 3.65, -5.18], ["Si", -8.8, -0.93, -7.99], ["Si", -6.21, -0.87, -6.01], ["Si", -17.22, 3.89, -3.17], ["Ni", -15.46, 0.87, -1.72], ["Ni", -13.03, 2.4, -4.6], ["Ni", -10.43, 2.47, -3.87], ["Ni", -12.92, 0.82, -1.1], ["Ni", -15.61, 7.05, -7.4], ["Ni", -10.41, 2.54, 1.77], ["Ni", -12.93, 7.1, -6.69], ["Ni", -13.0, 5.6, -10.18], ["Ni", -10.44, 5.56, -9.48], ["Ni", -12.91, 4.01, -6.69], ["Ni", -15.52, 3.88, -1.7], ["Ni", -13.07, 5.57, -4.6], ["Ni", -12.96, 4.09, -1.08], ["Ni", -5.18, 3.95, -12.98], ["Ni", -13.06, 5.58, 1.12], ["Ni", -12.99, 10.31, -6.65], ["Ni", -5.3, 0.76, -7.38], ["Ni", -13.03, 8.57, -4.59], ["Ni", -10.38, 8.6, -3.87], ["Ni", -10.36, 3.89, -12.97], ["Ni", -7.91, -0.92, -4.54], ["Ni", -5.28, -0.79, -3.83], ["Ni", -7.8, 3.93, -12.26], ["Ni", -10.35, 0.71, -7.36], ["Ni", -7.88, 2.34, -10.17], ["Ni", -5.27, 2.25, -9.49], ["Ni", -7.82, 0.72, -6.68], ["Ni", -10.38, 0.93, -1.73], ["Ni", -7.91, 2.45, -4.54], ["Ni", -5.25, 2.24, -3.86], ["Ni", -7.83, 0.89, -1.04], ["Ni", -10.33, 7.13, -7.38], ["Ni", -7.92, 2.5, 1.11], ["Ni", -7.72, 7.06, -6.65], ["Ni", -10.36, 4.0, -7.38], ["Ni", -7.85, 5.54, -10.17], ["Ni", -5.25, 5.54, -9.48], ["Ni", -7.79, 3.96, -6.67], ["Ni", -10.44, 4.03, -1.71], ["Ni", -7.73, 5.4, -4.53], ["Ni", -5.19, 5.4, -3.84], ["Ni", -10.31, 10.38, -7.37], ["Ni", -7.73, 5.44, 1.02], ["Ni", -15.58, -0.85, -3.9], ["Ni", -7.7, 10.33, -6.67], ["Ni", -10.25, 7.04, -1.76], ["Ni", -7.8, 8.73, -4.53], ["Ni", -15.59, 2.41, -9.45], ["Ni", -7.74, 7.03, -1.08], ["Ni", -10.29, 6.98, 3.91], ["Ni", -18.14, 2.38, -4.58], ["Ni", -15.58, 2.4, -3.9], ["Ni", -10.4, 10.1, -1.75], ["Ni", -18.18, 5.48, -10.09], ["Ni", -15.64, 5.61, -9.48], ["Ni", -5.29, 0.83, -1.72], ["Ni", -2.65, 2.08, -4.55], ["Ni", -5.17, 7.06, -7.33], ["Ni", -13.03, -4.04, -4.47], ["Ni", -10.49, -4.09, -3.84], ["Ni", -12.98, 0.79, -12.23], ["Ni", -5.14, 3.79, -7.39], ["Ni", -2.71, 5.55, -10.15], ["Ni", -10.39, -0.72, -15.07], ["Ni", -2.57, 3.73, -6.69], ["Ni", -5.05, 3.76, -1.75], ["Ni", -13.05, -0.88, -10.14], ["Ni", -10.47, -0.98, -9.47], ["Ni", -12.95, -2.55, -6.65], ["Ni", -15.52, 4.02, -12.93], ["Ni", -13.03, -0.83, -4.59], ["Ni", -10.45, -0.84, -3.86], ["Ni", -12.95, 3.93, -12.27], ["Ni", -15.51, 0.84, -7.39], ["Ni", -13.04, 2.36, -10.14], ["Ni", -10.46, 2.33, -9.47], ["Ni", -12.9, 0.74, -6.66], ["Ni", -10.34, 0.69, -12.92], ["Ni", -15.64, 2.39, 1.77], ["Ni", -7.79, 0.69, -12.26], ["Ni", -10.35, -2.6, -7.35], ["Ni", -7.86, -1.01, -10.24], ["Ni", -15.63, 5.48, -3.88], ["Ni", -7.79, -2.5, -6.67]]}, "notes_on_the_results": {"doubts": ["A cell changed its shape by 5%, which a film's surroundings might not allow."]}, "run_times": ["relaxations with the learned potential PET-MAD, and not DFT, 4 runs (180 to 192 atoms): 35 to 52 s each on 4 vCPUs (AMD EPYC).", "PBEsol test for moments, in VASP, 4 runs (180 to 192 atoms): 713 to 943 s each on 32 vCPUs (AMD EPYC, Intel Xeon).", "PBEsol relaxation, in VASP, 4 runs (180 to 192 atoms): 1,299 to 3,722 s each on 32 vCPUs (AMD EPYC, Intel Xeon).", "r²SCAN single point with optical matrix elements, in VASP, 6 runs (180 to 192 atoms): 1,111 to 2,102 s each on 32 vCPUs (AMD EPYC, Intel Xeon).", "PBEsol single point with optical matrix elements, in VASP, 6 runs (180 to 192 atoms): 940 to 1,924 s each on 32 vCPUs (AMD EPYC, Intel Xeon).", "LDA single point with optical matrix elements, in VASP, 6 runs (180 to 192 atoms): 884 to 2,950 s each on 32 vCPUs (AMD EPYC, Intel Xeon)."]}